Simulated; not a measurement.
{"formula": "Sc6TeO12", "space_group": "R-3", "property": "orbital make-up of the electronic states", "method": {"name": "r²SCAN, with Löwdin's projections of the states", "program": "our DFT code", "known_error": "In our tests on 61 crystals, our DFT code and VASP agreed within 0.05 eV on a centre and 1 point on a share nine times in ten, but another choice of orbitals often changes a share by 10 to 60% of itself, and typically moves a centre by 0.1 eV, or by 0.3 for an early metal's d and 0.7 for a metal's p."}, "notes": ["Our DFT code projects the states on free atoms' orbitals, made orthogonal by Löwdin's method, and our own script averages over energy, so counts and shares are approximate.", "A shell's centre is the mean energy of the middle 80% of its filled states, over all its element's atoms, and its marks are the means around their 10% and 90% points. Its count includes its share of the bonds, so a formally empty shell has one too.", "What a shell has below the lowest energy that is counted, as in the 2s bands of N, O and F, is left out, so its count can be short.", "Energies are from the valence-band top, and states are counted down to −12 eV, or −17 for Te 5s. A shell may have gaps between its marks, so its centre is a mean and needn't be a level. Weight in a distant band can pull a mark far out, and the centre too.", "The shares of the highest filled and the lowest empty state are means over any states that are degenerate with them. Those within 0.3 eV can differ, since a flatter band nearby can outweigh that state.", "The rest of the states lies in shells that aren't named, such as most elements' outer s, or in no orbital, as between the atoms. Most metals' empty p shells aren't projected on, so their neighbours' counts and shares take in part of that weight.", "The d shell of Sc is wide enough to take in part of the neighbours' states, so its weight in the filled states can be too high.", "These states are calculated without spin–orbit coupling, which would split Te 5p.", "The remaining notes are on the crystal's structure and ground state.", "The gap in r²SCAN is typically 20 to 30% too narrow, by our tests."], "structure": {"cell": {"a": 9.253, "c": 8.736}, "sites": [["Sc", "18f", 0.0341, 0.249, 0.64], ["Te", "3a", 0, 0, 0], ["O", "18f", 0.0252, 0.2182, 0.3959], ["O", "18f", 0.0286, 0.1881, 0.8821]], "relaxed_in": "r²SCAN", "starting_structure": "a calculated one from the Materials Cloud three-dimensional crystals database, as copied in the data set Massive Atomic Diversity"}, "values": {"filled_shells": {"Sc 3d": {"electrons_per_atom": 1.2, "centre_eV": -2.3, "lower_mark_eV": -3.9, "upper_mark_eV": -0.8}, "Te 5s": {"electrons_per_atom": 0.7, "centre_eV": -9.04, "lower_mark_eV": -9.2, "upper_mark_eV": -8.4}, "Te 5p": {"electrons_per_atom": 1.2, "centre_eV": -5.23, "lower_mark_eV": -5.4, "upper_mark_eV": -3.9}, "O 2p": {"electrons_per_atom": 5.0, "centre_eV": -1.92, "lower_mark_eV": -4.2, "upper_mark_eV": -0.4}}, "shares_within_0.3_eV_of_the_valence_band_top_percent": {"O 2p": 94, "Sc 3d": 4, "the rest": 2}, "shares_within_0.3_eV_of_the_conduction_band_bottom_percent": {"O 2p": 32, "Sc 3d": 31, "Te 5s": 26, "the rest": 10}, "shares_of_the_highest_filled_state_percent": {"O 2p": 96, "Sc 3d": 2, "the rest": 2}, "shares_of_the_lowest_empty_state_percent": {"O 2p": 30, "Te 5s": 25, "Sc 3d": 19, "the rest": 26}}, "ground_state": {"method": "r²SCAN", "program": "our DFT code", "energy_above_hull_meV_per_atom": 0, "magnetic_order": "none"}, "run_times": {"this_property": ["Our DFT code, r²SCAN single point with density of states (19 atoms, 5×5×5 k-mesh, 10×10×10 k-mesh for the density of states): 21 s on 16 vCPUs (AMD EPYC)."]}}